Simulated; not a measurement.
{"formula": "AuGa2", "space_group": "Fm-3m", "property": "vacancy", "of": {"defect": "Au vacancy", "charge": 0}, "method": {"name": "r²SCAN supercell, relaxed in a fixed cell", "program": "dft", "known_error": "In 25 pure metals the vacancy's energy was 0.3 eV from the measured one on average and up to 1.1 eV off; no alloy or metallic compound was checked, and of magnetic compounds only two oxides, whose O vacancies were 0.3 and 0.9 eV too high."}, "notes": ["It is in a supercell of 48 atoms that repeats every 10.6 Å.", "Its cell was run without spin, so no moment was looked for.", "In the compound the chemical potential of Au is at most its element's, and wherever it is lower, the vacancy costs less by as much.", "The values leave out spin–orbit coupling."], "caution": "Some of these results are doubtful; see the notes after them.", "values": {"formation_energy_with_its_atom_put_in_its_element_eV": 1.37, "the_same_with_no_atom_moved_eV": 2.04, "element_as": "fcc Au (space group Fm-3m)", "change_of_net_moment_muB": null}, "structure": {"cell": {"a": 6.099}, "sites": [["Au", "4a", 0, 0, 0], ["Ga", "8c", 0.25, 0.25, 0.25]], "relaxed_in": "r²SCAN", "starting_structure": "a measured one from the Crystallography Open Database"}, "ground_state": {"method": "r²SCAN", "program": "dft", "energy_above_hull_meV_per_atom": 0, "magnetic_order": "none"}, "notes_on_the_results": {"notes": ["The energy with no atom moved is rough, since it adds the gain by relaxing as found on the relaxation's coarser k-points.", "Relaxing moves the nearest atoms: 8 Ga by 0.25 Å inwards.", "The final run's finer k-points lowered the vacancy's energy by 0.20 eV, which is included. A learned potential (PET-OMat) gave DFT its first guess, and found no other low minimum by pushing the atoms around this vacancy."]}, "run_times": {"this_property": ["The learned potential PET-OMat, relaxations of a supercell with a vacancy (47 atoms, 1 defect position): 34 s on 16 vCPUs (Intel Xeon).", "r²SCAN relaxation in a fixed cell, 2 runs (3×3×3 k-mesh, 4 steps): 13 s (47 atoms) and 17 s (48 atoms) on 16 vCPUs (AMD EPYC).", "r²SCAN single point, 3 runs: from 5 s (3 atoms, 432 k-points) to 29 s (47 atoms, 3×3×3 k-mesh) on 4 vCPUs (AMD EPYC), summing to 41 s.", "r²SCAN single point (47 atoms, 6×6×6 k-mesh): 31 s on 16 vCPUs (AMD EPYC).", "Together these used 28 vCPU-minutes.", "Its runs, timed or not, include those on the perfect crystal, but not any shared ones behind its element's energy."]}}